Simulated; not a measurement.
{"formula": "Ba2Pt3InSn4", "space_group": "P-4m2", "property": "electric field gradients and quadrupole couplings", "method": {"name": "r²SCAN", "program": "dft", "known_error": "These runs use's own PAW data, which differ from the ground state's."}, "notes": ["The gradients are for atoms at rest. Vzz is the tensor's principal value of largest size. A coupling is the size of eQVzz/h, for the isotope's tabulated quadrupole moment Q (Stone, IAEA, INDC(NDS)-0833, 2021). A site's number counts its element's sites in the structure's order.", "Spin–orbit coupling is left out, which can move the gradients at and beside Pt, In and Sn. In our tests it moved some heavy elements' by next to nothing, and Bi's in Bi₂Se₃ by over half."], "caution": "Some of these results are doubtful; see the notes after them.", "values": {"sites": {"Ba": {"Vzz_1e21_V_per_m2": -3.94, "asymmetry": 0.89, "isotope": "137Ba", "quadrupole_coupling_size_MHz": 22.5, "highest_NQR_line_MHz": 12.7}, "Pt1": {"Vzz_1e21_V_per_m2": -4.61, "asymmetry": 0.0, "Vzz_axis": "along c"}, "Pt2": {"Vzz_1e21_V_per_m2": -3.74, "asymmetry": 0.13, "Vzz_axis": "along c (towards a neighbouring Sn)"}, "In": {"Vzz_1e21_V_per_m2": -10.4, "asymmetry": 0.0, "isotope": "115In", "quadrupole_coupling_size_MHz": 194, "highest_NQR_line_MHz": 32.4}, "Sn1": {"Vzz_1e21_V_per_m2": -10.0, "asymmetry": 0.0}, "Sn2": {"Vzz_1e21_V_per_m2": -7.4, "asymmetry": 0.0}, "Sn3": {"Vzz_1e21_V_per_m2": 0.95, "asymmetry": 0.98}}}, "structure": {"cell": {"a": 4.763, "c": 11.148}, "sites": [["Ba", "2g", 0, 0.5, 0.2519], ["Pt", "1a", 0, 0, 0], ["Pt", "2g", 0, 0.5, 0.6165], ["In", "1b", 0.5, 0.5, 0], ["Sn", "1c", 0.5, 0.5, 0.5], ["Sn", "1d", 0, 0, 0.5], ["Sn", "2g", 0, 0.5, 0.8579]], "relaxed_in": "r²SCAN", "starting_structure": "a calculated one from the Alexandria database"}, "ground_state": {"method": "r²SCAN", "program": "dft", "energy_above_hull_meV_per_atom": 27, "magnetic_order": "none"}, "notes_on_the_results": {"notes": ["By Löwdin's projections in the DFT code, Pt1's d orbitals hold 9.15 electrons, and dxy + dx²−y² − (dxz + dyz)/2 − dz² is +0.02, with z along the axis of Vzz; Pt2's d orbitals hold 9.07 electrons, and dxy + dx²−y² − (dxz + dyz)/2 − dz² is −0.07, with z along the axis of Vzz. These counts move charge from anions to cations, so they compare only between sites with like neighbours, and to about 0.03 electron. A positive imbalance makes Vzz more positive, but uneven p orbitals, which aren't counted, often outweigh it.", "The gradient at Pt1 and Pt2 is what is left of large parts that cancel.", "At Ba, In, Sn1, Sn2 and Sn3, a coarser mesh of k-points may change the gradient by up to a quarter, or by 0.04 × 10²¹ V/m² where it is small.", "We haven't compared a gradient at Pt1 and Pt2 with measurement, so the known error doesn't cover it.", "Where the asymmetry is near 1, Vzz's sign and axis say little."]}, "run_times": {"this_property": ["r²SCAN single point with electric field gradients (10 atoms, 1,568 k-points): 2.2 min on 4 vCPUs (Intel Xeon).", "r²SCAN single point with electric field gradients on a coarser k-mesh as a check (10 atoms, 726 k-points): 43 s on 4 vCPUs (Intel Xeon).", "r²SCAN single point (10 atoms, 384 k-points): 51 s on 4 vCPUs (AMD EPYC).", "Together these used 15 vCPU-minutes."]}}